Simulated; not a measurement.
{"formula": "CaNbO3", "space_group": "P-1", "property": "refractive index and optical absorption", "method": {"name": "r²SCAN by independent particles, moved to HSE06's gap, without excitons, local fields, phonons or spin–orbit coupling", "program": "dft", "known_error": "In our tests on 54 crystals with direct gaps over 1.2 eV, it missed the refractive index measured below the gap by 3% on average, while Abbe numbers were about a quarter too high, and absorption near the edge was often only half the measured."}, "notes": ["The onsets share the error of HSE06's gap. In our tests on 150 semiconductors to which it gave 1 to 4 eV, HSE06 missed the measured gap by 0.3 eV on average, and was up to about 1 eV too narrow in ionic ones.", "Coordinates of k are in the reciprocal axes of the conventional cell."], "caution": "The crystal's structure or ground state is in some doubt; see the notes after the results.", "values": {"refractive_index_at_long_wavelengths": 2.26, "electronic_permittivity": 5.15, "refractive_index_at_589_nm": 2.64, "refractive_index_at_589_nm_by_polarisation": {"at 34° from c": 2.13, "at 54° from a": 2.38, "at 26° from b": 3.41}, "birefringence_at_long_wavelengths": 0.525, "birefringence_at_589_nm": 1.278, "abbe_number": null, "onset_of_direct_absorption_at_1_per_μm_eV": 1.96, "onset_above_band_gap_eV": 0.07, "onset_of_direct_absorption_at_10_per_μm_eV": 2.51, "direct_absorption_at_589_nm_per_μm": 7.3, "efficiency_of_an_ideal_solar_cell_0.5_μm_thick_by_direct_absorption_percent": 23.1}, "structure": {"cell": {"a": 5.276, "b": 5.359, "c": 5.933, "alpha": 67.49, "beta": 65.05, "gamma": 61.71}, "sites": [["Ca", "2i", 0.1395, 0.148, 0.0768], ["Nb", "2i", 0.3634, 0.3621, 0.4702], ["O", "2i", 0.0414, 0.484, 0.2752], ["O", "2i", 0.3052, 0.9265, 0.7113], ["O", "2i", 0.4588, 0.7213, 0.2429]], "relaxed_in": "r²SCAN", "starting_structure": "a calculated one from the Alexandria database"}, "ground_state": {"method": "r²SCAN", "program": "dft", "energy_above_hull_meV_per_atom": 98, "magnetic_order": "none"}, "notes_on_the_results": {"notes": ["Every transition is moved up by 0.89 eV, which makes the least direct gap 1.88 eV, as in HSE06. That is also its band gap.", "The transition across r²SCAN's least direct gap, at the zone-boundary point k = (0, 0, 0.5), is weak: its Kane energy 2|p|²/m is 0.06 eV, as a mean over polarisations. The first transition at that point whose mean Kane energy is 1 eV or more lies 1.94 eV higher.", "Some polarisation reaches 1 per μm at 1.89 eV, and at 2.44 eV all of them do, a spread of 0.55 eV. The first polarisation lies at 26° from b and the last at 28° from c, 89° apart.", "Up to 9 eV, the mean ε₂, smoothed by 0.1 eV, has peaks of 2.0 at 2.2 eV, 5.3 at 3.9 eV and 4.1 at 6.7 eV.", "Light of 589 nm lies above the direct gap, so the index there is the real part of a complex one, which we haven't tested and which can change fast with the wavelength. The mean index doesn't rise from 656 nm to 486, where it is 2.52 and 2.37, so it has no Abbe number.", "The mean indices, the absorption, its onsets and the efficiency are from n and k averaged over the three principal polarisations, whose permittivities are the eigenvalues of the complex tensor. The electronic permittivity is the mean of those eigenvalues in the static limit, and so needn't be the mean index squared. At 589 nm the three polarisations have indices of 2.14, 2.38 and 3.40, and coefficients 4πk/λ of 0.56, 3.2 and 18 per μm. The principal polarisations aren't all linear here, so their indices differ from those of linear ones, which give the birefringence. The onsets that are given for single polarisations are for linear ones, which needn't be these. Where the polarisations differ much, a real film or powder can be far from their mean, depending on its grains' size and orientation.", "Sunlight (AM1.5G) offers 17.3 mA/cm² above the band gap of 1.88 eV, of which a film 500 nm thick on a mirror, with no reflection at its front, absorbs 15.9. With only the radiative loss of a perfect absorber with that gap, a film's efficiency would be 23.1%.", "The remaining notes are on the crystal's structure and ground state.", "Another structure of this formula, one from the Materials Project in space group Pnma, lies 37 meV per atom below the crystal.", "At its size, the gap in r²SCAN is typically 20 to 40% too narrow, by our tests, and can be under half the real one."]}, "run_times": {"this_property": ["HSE06 single point with band energies (10 atoms, 5×5×5 k-mesh, bands at 7 k-points): 18 s on 16 vCPUs (AMD EPYC).", "r²SCAN single point with independent-particle optics (10 atoms, 294 k-points, 91 bands, k·p interpolation between the k-points): 26 s on 16 vCPUs (AMD EPYC).", "r²SCAN single point with independent-particle optics (10 atoms, 294 k-points, 1 k-point for the optics, 34 empty bands): 13 s on 16 vCPUs (AMD EPYC).", "Together these used 15 vCPU-minutes."]}}